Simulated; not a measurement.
{"formula": "Gd2W3O12", "space_group": "Pbcn", "property": "magnetic ground state among collinear orders", "method": {"name": "r²SCAN", "program": "dft", "known_error": "On compounds whose moments are Gd's in our tests, it told rightly whether a magnet has a net moment or is an antiferromagnet in 74 of 88, and gave a net moment to 14 of the 68 antiferromagnets. Its competing phases and elements may have used any of our builds. Put on one zero, their energies agreed within 0.13 meV per atom in nine of ten, but about one magnetic run in fifty ended in another state."}, "notes": ["The moments are spins alone, and a site's is that within a sphere whose radius is about 0.4 of its atom's shortest bond.", "The values with spin–orbit coupling rest on a further run, with no atom moved and the spins started along c. All the others leave it out.", "In a wide-gap oxide of Ti, V, Nb, Ta, Mo or W, the gap in r²SCAN is typically 0 to 15% below the measured edge of absorption, by our tests."], "caution": "Some of these results are doubtful; see the notes after them.", "structure": {"cell": {"a": 14.229, "b": 10.164, "c": 10.267}, "sites": [["Gd", "8d", 0.1178, 0.2492, 0.0312], ["W", "4c", 0, 0.9749, 0.25], ["W", "8d", 0.1425, 0.3905, 0.3851], ["O", "8d", 0.0343, 0.3191, 0.4329], ["O", "8d", 0.0611, 0.1256, 0.8631], ["O", "8d", 0.0818, 0.0762, 0.1665], ["O", "8d", 0.1384, 0.4371, 0.9127], ["O", "8d", 0.1607, 0.3601, 0.2167], ["O", "8d", 0.2353, 0.32, 0.4775]], "relaxed_in": "r²SCAN", "starting_structure": "a calculated one from the Materials Project"}, "values": {"magnetic_order": "antiferromagnetic", "kind_of_order_is_decided_in_this_method": false, "net_moment_μB_per_formula_unit": 0.0, "site_moments_μB": {"Gd": [6.86, -6.86]}, "with_spin_orbit": {"sizes_of_spin_moments_μB": {"Gd": 6.83}}, "without_it_on_the_same_k_points": {"sizes_of_spin_moments_μB": {"Gd": 6.85}}, "list_of_orders": [{"order": "the ground state's order (spins opposed in all of the Gd–Gd pairs at 5.61 Å, all at 6.11 Å and all at 6.32 Å)", "energy_meV_per_magnetic_atom": -0.2}, {"order": "spins opposed in all of the Gd–Gd pairs at 5.61 Å, all at 6.11 Å and none at 6.32 Å", "energy_meV_per_magnetic_atom": -0.2}, {"order": "spins opposed in half of the Gd–Gd pairs at 5.61 Å, all at 6.11 Å and half at 6.32 Å", "energy_meV_per_magnetic_atom": -0.2}, {"order": "spins opposed in all of the Gd–Gd pairs at 5.61 Å, none at 6.11 Å and half at 6.32 Å", "energy_meV_per_magnetic_atom": -0.2}, {"order": "parallel spins", "energy_meV_per_magnetic_atom": 0}]}, "ground_state": {"method": "r²SCAN", "program": "dft", "energy_above_hull_meV_per_atom": 32}, "notes_on_the_results": {"notes": ["By their coarse meshes of k-points, the list's energies can be several meV off.", "The lowest orders that were compared lie within 1 meV per magnetic atom of each other, so in this method the crystal would order only below about 10 K, if at all, unless other pairs of spins couple more strongly.", "The crystal's relaxation began in space group P2_1/c with 68 atoms in the primitive cell, and ended within 0.03 Å of the higher symmetry of space group Pbcn.", "The crystal lies 32 meV per atom above another structure of this formula, one from the Materials Project in space group C2/c.", "The magnetic order is undecided, since the lowest states are too close to rank with confidence. One of them has a net moment of 3.5 μB per formula unit, and the values are for another. Spins are opposed in all of the Gd–Gd pairs at 5.61 Å and in all at 6.11 Å. The spins form alternating (011) layers, 3.6 Å apart.", "This is the lowest state found from 30 collinear starts. The list's distances and energies, per Gd, are from rougher runs with fewer k-points, on the structure relaxed from parallel spins. With the two compared states relaxed and with the full k-points, this state lies 0.2 meV per Gd below parallel spins. In the rougher runs, an opposed order at −0.1 meV per Gd has a gap in r²SCAN that is 0.09 eV wider than parallel spins'. The list leaves out further states, from −0.2 up."]}}